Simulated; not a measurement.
{"formula": "Ba2Pa2O7", "space_group": "Imma", "property": "relaxed structure and formation energy", "method": {"name": "r²SCAN", "program": "dft", "known_error": "On compounds of Pa to Cm in our tests, with or without rVV10, it missed over 50 measured formation enthalpies by 0.07 to 0.08 eV per atom and 147 volumes by 2.2% on average. Its competing phases and elements may have used any of our builds. Put on one zero, their energies agreed within 0.13 meV per atom in nine of ten, but about one magnetic run in fifty ended in another state."}, "notes": ["A learned potential took the relaxation's first steps, and DFT finished it. No distortion of lower symmetry was looked for, except any that an order of spins or orbitals brings, so the crystal may be unstable against one.", "The values with spin–orbit coupling rest on a further run, with no atom moved. All the others leave it out. With Pa to Cm we haven't tested the coupling's effect on the formation energy against measurement, and it can differ much between functionals and between programs.", "The hull is built from a list of measured and predicted phases of these elements, in the same method. Most of those were relaxed by a learned potential and then loosely by DFT, which in a few left the potential's cell as it was.", "In our tests the cohesive energies of Th to Cm missed by up to 1 eV per atom.", "A label such as Ba1 counts that element's sites, in the structure's order.", "The formation energy is relative to bcc Ba, tetragonal Pa and O₂ molecules.", "Our list of phases has no other structure of this formula, so none was compared.", "Few compounds of Pa have been made, so a missing competing phase is likelier than usual.", "Protactinium has no stable isotope, so this crystal is radioactive.", "Where empty 5f levels set the gap, that in r²SCAN can be far narrower than a hybrid functional's, and we haven't tested it against measurement.", "With spin–orbit coupling a gap in r²SCAN is usually too narrow, so it needn't be nearer the real one than the gap without."], "structure": {"cell": {"a": 8.253, "b": 11.424, "c": 8.292}, "sites": [["Ba", "4a", 0, 0, 0], ["Ba", "4c", 0.25, 0.25, 0.25], ["Pa", "4b", 0, 0, 0.5], ["Pa", "4d", 0.25, 0.25, 0.75], ["O", "4e", 0, 0.25, 0.8381], ["O", "8h", 0, 0.0938, 0.2822], ["O", "16j", 0.2054, 0.1189, 0.5656]], "relaxed_in": "r²SCAN", "before_relaxation": {"source": "a guess, made by putting other elements into another crystal's structure, and relaxing or resizing it with learned potentials", "space_group": "Imma", "cell": {"a": 8.236, "b": 11.427, "c": 8.311}, "sites": [["Ba", "4a", 0, 0, 0], ["Ba", "4c", 0.25, 0.25, 0.25], ["Pa", "4b", 0, 0, 0.5], ["Pa", "4d", 0.25, 0.25, 0.75], ["O", "4e", 0, 0.25, 0.8383], ["O", "8h", 0, 0.0935, 0.2816], ["O", "16j", 0.2046, 0.1191, 0.566]]}}, "values": {"formation_energy_eV_per_atom": -3.695, "energy_above_hull_meV_per_atom": 0, "cohesive_energy_eV_per_atom": 7.03, "band_gap_eV": 3.31, "gap_is_direct": false, "least_direct_gap_eV": 3.41, "density_g_per_cm3": 7.21, "volume_Å3_per_atom": 17.77, "magnetic_order": "none", "formation_energy_with_spin_orbit_eV_per_atom": -3.715, "band_gap_with_spin_orbit_eV": 2.99, "least_direct_gap_with_spin_orbit_eV": 3.05, "dimensions_of_bonding": 3, "is_polar": false, "nearest_neighbours_Å": {"Pa–O": 2.1, "Ba–O": 2.57}, "neighbours": {"Ba1": "8 O (2 at 2.57, 4 at 2.84 and 2 at 3.16 Å) [BaO₈ hexagonal bipyramid]", "Ba2": "8 O (4 at 2.74 and 4 at 3.04 Å)", "Pa1 and Pa2": "6 O at 2.10 to 2.24 Å [PaO₆ octahedron, angles 82 to 98°]", "O1 and O3": "2 Pa at 2.17 to 2.24 Å (136 to 141° apart) and 2 Ba at 2.84 to 3.16 Å", "O2": "1 Pa at 2.10 Å and 3 Ba (1 at 2.57 and 2 at 2.74 Å)"}, "lowest_mixture_of_other_formulas": [{"formula": "BaPa2O6", "space_group": "P-3m1", "share_of_atoms": 0.545, "formation_energy_eV_per_atom": -3.792, "structure_is_by_analogy": true}, {"formula": "Ba4Pa2O9", "space_group": "P2_1/c", "share_of_atoms": 0.455, "formation_energy_eV_per_atom": -3.489, "structure_is_by_analogy": true}], "energy_above_that_mixture_meV_per_atom": -41}, "notes_on_the_results": {"notes": ["Through its 8 O, Ba1 shares edges with 4 Ba and 6 Pa, and corners with 2 Ba and 2 Pa. Through its 8 O, Ba2 shares edges with 6 Ba and 6 Pa. Through its 6 O, Pa1 shares edges with 6 Ba, and corners with 2 Ba and 4 Pa (Pa–O–Pa 136°). Through its 6 O, Pa2 shares edges with 6 Ba, and corners with 6 Pa (Pa–O–Pa 136 to 141°).", "The relaxed crystal is itself among the listed phases, one built by analogy with a form of Ba₂U₂O₇.", "No moments survive from a start with parallel spins.", "The band gap is indirect, from Γ to a point near k = (0, 0.03, 0.53). The least direct gap lies at Γ. Here k is in the reciprocal axes of the conventional cell."]}, "run_times": {"relaxation_and_ground_state": ["The learned potential PET-MAD, first guess at the structure, which DFT may not use (22 atoms): 13 s on 4 vCPUs (Intel Xeon).", "r²SCAN single point, 2 runs (22 atoms): 14 s (16 k-points) and 35 s (3×3×3 k-mesh, spin-polarised) on 4 vCPUs (Intel Xeon).", "r²SCAN single point (22 atoms, 5×5×5 k-mesh): 19 s on 16 vCPUs (Intel Xeon).", "r²SCAN relaxation (22 atoms, 3×3×3 k-mesh, 6 steps): 6 s on 16 vCPUs (AMD EPYC).", "r²SCAN single point with band energies (22 atoms, 3×3×3 k-mesh, bands at 55 k-points): 10 s on 16 vCPUs (AMD EPYC).", "r²SCAN single point with band energies, 2 runs (22 atoms, 3×3×3 k-mesh): 18 s (bands at 11 k-points) and 22 s (bands at 15 k-points) on 4 vCPUs (Intel Xeon).", "r²SCAN+SOC single point with band energies, 2 runs (22 atoms, 16 k-points): 13 s (with a search for the band edges over many further k-points) and 18 s (bands at 10 k-points) on 16 vCPUs.", "Together these used 24 vCPU-minutes."]}}